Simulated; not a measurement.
{"formula": "CaGeO3", "space_group": "P-1", "property": "surface energy and band edges", "of": {"face": "(0 1 0)", "termination": "Ge, with CaO at 0.13 Å beneath it as cut"}, "method": {"name": "r²SCAN on a slab, with HSE06 for the band edges that are marked so", "program": "dft", "known_error": "In our tests on ten faces, ionisation energies were on average 0.4 eV off in HSE06 and 0.8 in r²SCAN, and up to 1.1 and 1.7 too low (MgO), and seven faces' affinities 0.3 and 0.4 eV off on average, and up to 0.9 and 1.2; the surface energy is untested."}, "notes": ["The band edges are the crystal's own, and leave out the face's states in the gap.", "The cut breaks 10.1 Ca–O (2.35 to 2.52 Å) and 3.4 Ge–O (1.76 Å) bonds per nm², for the two new faces together.", "The slab is bare and stoichiometric. A learned potential (PET-OMat) chose its cut and starting positions, from which r²SCAN relaxed it, with its middle held. A reconstruction may have been missed.", "The remaining notes are on the crystal's structure and ground state.", "A real form can lie above another if it is made at high pressure or temperature. DFT can also misrank two forms, as r²SCAN puts rutile above anatase, and hcp Co above bcc.", "The gap in r²SCAN is typically 20 to 30% too narrow, by our tests."], "values": {"surface_energy_J_per_m2": 1.07, "ionisation_energy_eV": 6.16, "electron_affinity_eV": 1.89, "ionisation_energy_hse06_eV": 6.93, "electron_affinity_hse06_eV": 1.51, "gap_at_face_eV": 3.26, "filled_surface_states_above_valence_top_eV": 0.49, "empty_surface_states_below_conduction_bottom_eV": 0.52, "tensile_surface_stress_averaged_over_directions_N_per_m": 0.4, "outer_atoms_move_out_from_slab_middle_A": {"Ge": -0.43}}, "structure": {"cell": {"a": 7.301, "b": 7.543, "c": 8.135, "alpha": 103.48, "beta": 94.7, "gamma": 90.12}, "sites": [["Ca", "2i", 0.0305, 0.2536, 0.0123], ["Ca", "2i", 0.2586, 0.9269, 0.7078], ["Ca", "2i", 0.2614, 0.4261, 0.7085], ["Ge", "2i", 0.222, 0.5558, 0.3223], ["Ge", "2i", 0.225, 0.1063, 0.3184], ["Ge", "2i", 0.4464, 0.7739, 0.0947], ["O", "2i", 0.0259, 0.5736, 0.192], ["O", "2i", 0.0278, 0.0238, 0.1884], ["O", "2i", 0.2252, 0.6373, 0.538], ["O", "2i", 0.2306, 0.1268, 0.5321], ["O", "2i", 0.2589, 0.3197, 0.2707], ["O", "2i", 0.289, 0.7257, 0.9195], ["O", "2i", 0.3167, 0.2291, 0.9039], ["O", "2i", 0.4185, 0.6295, 0.2387], ["O", "2i", 0.421, 0.9971, 0.2261]], "relaxed_in": "r²SCAN", "starting_structure": "a measured one from the Crystallography Open Database", "slab": {"atoms": 90, "thickness_A": 22.0, "surface_cell": {"a": 7.3, "b": 8.14, "gamma": 85.3}}}, "ground_state": {"method": "r²SCAN", "program": "dft", "energy_above_hull_meV_per_atom": 12, "magnetic_order": "none"}, "notes_on_the_results": {"notes": ["The remaining notes are on the crystal's structure and ground state.", "The crystal lies 12 meV per atom above another structure of this formula, one from the Materials Project in space group I4_1/a."]}, "run_times": {"this_property": ["The learned potential PET-OMat, first guess at the structure, which DFT may not use (30 atoms): 15 s on 4 vCPUs (Intel Xeon).", "The learned potential PET-OMat, screening and relaxations of candidate slabs, 4 runs: from 4.2 min (at most 128 atoms, 1 face) to 17 min (at most 128 atoms, 13 faces) on 16 vCPUs, summing to 34 min.", "r²SCAN relaxation in a fixed cell, 8 runs (cell with vacuum): from 3.0 min (60 atoms, 9 k-points, 7 steps) to 12 min (90 atoms, 9 k-points, 8 steps) on 16 vCPUs, summing to 49 min.", "r²SCAN single point, 15 runs: from 9 s (30 atoms, 36 k-points) to 2.3 min (90 atoms, 9 k-points, cell with vacuum) on 16 vCPUs, summing to 11 min.", "r²SCAN single point with band energies, 5 runs: from 10 s (30 atoms, 3×3×3 k-mesh, bands at 1 k-point) to 3.7 min (90 atoms, 9 k-points, bands at 17 k-points, cell with vacuum) on 16 vCPUs (AMD EPYC), summing to 13 min.", "r²SCAN single point with band energies (30 atoms, 18 k-points, bands at 1 k-point): 56 s on 4 vCPUs (Intel Xeon).", "HSE06 single point with band energies (30 atoms, 18 k-points, bands at 1 k-point): 2.8 min on 16 vCPUs (AMD EPYC).", "HSE06 single point, 4 runs (60 atoms, 4 k-points, cell with vacuum): 43 min to 2.4 h each on 16 vCPUs, summing to 4.8 h.", "Together these used 106 vCPU-hours.", "These runs were for 4 cuts of its faces together."]}}